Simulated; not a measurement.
{"material": "amorphous AlTaO₄ on monolayer WS₂", "family": "amorphous insulators on monolayer channels", "design": {"channel": "WS2", "host": "Ta", "guest": "Al", "share": 0.5, "nitrogen": 0}, "what": "one periodic stack of amorphous AlTaO₄ and monolayer WS₂, with two interfaces", "formula": "Al20Ta20W12H8O84S24", "method": "A stack is periodic, with one perfect trigonal prismatic sheet of 12 formula units between the two faces of a film of the insulator. The film was melted and quenched alone by the learned potential PET-MAD, with every mass set to 25 u, and four hydrogens on each face, which extra anions balance (two H₂O in an oxide). Restraints kept it within 21 Å, the anions apart, and each hydrogen on an anion near its face. That potential, with D3's dispersion, laid the sheet on the film and set the stack's height. Then r²SCAN+rVV10 relaxed its atoms for up to about eight steps at Γ, and r²SCAN at one other k-point lined up the sheet and the film's middle by the potentials at their atoms. The insulator's edges are medians over 6 cells of the glass alone, which PET-MAD quenched and r²SCAN relaxed. They are from PBE0 with 1/ε∞ of exact exchange, in one snapshot of PET-MAD's zero-point and 300 K vibrations. The sheet is cut from the 2H crystal, as r²SCAN+rVV10 relaxes that. Its edges are the free sheet's in HSE06, each moved as spin–orbit coupling moves r²SCAN's. The code is our DFT code, but for the crystal, the spin–orbit shifts and the glass's ε∞, which are VASP's.", "check_against_measurements": {"summary": "This method failed its check, against 20 barriers for holes by photoemission on MoS₂ and WS₂ of one or more layers. A change of insulator was 1.31 eV off (root mean square), where 0.5 was allowed and predicting no change gives 1.28. The values were 1.0 eV off, and the worst, one each of TiO₂ and ZnO, 2.5 eV. Three changes of channel on silica were 0.95 eV off, against 0.57. Six conduction edges by internal photoemission were from 0.4 eV too low to 1.4 eV too high. These figures are from before hydrogen was tethered to the anions in the melt. The channel's gap, which the barrier for electrons subtracts, is unchecked, as are the density, the permittivity and the bonds.", "properties": {}}, "caveats": ["The barriers rest on the dipoles of the film's faces, which the potential and the assumed amount of hydrogen set, and the standard errors leave that out. The potential feels no long-range field, and nothing keeps a film unpolarised. So a stack's barriers are for the film's middle, between faces whose own can differ by 2 eV. An insulator that is grown on a sheet may meet it quite differently, and its screening of the sheet's gap isn't included.", "A stack has a gap if r²SCAN gives it over 0.3 eV at its one k-point. The others are averaged in, and the mean is unsound if they are the majority.", "By our own rule, a cell is partly crystallised if its cations' strongest Bragg peak is over half a perfect crystal's. Glassy ones have 0.15 to 0.4 of it, and some lie between.", "The hybrid's gaps of these glasses can miss those of real films by about 2 eV either way. Silica's is 9.9 eV against a measured 8.9 (Afanas'ev and Stesmans, 2000).", "The quick quench leaves defects in some films, such as molecules of water, or silicon with under four anions."], "against_photoemission": "This very pair wasn't compared. In the check's Al₂O₃ on monolayer WS₂, the barrier for holes is 0.32 eV above one group's measured value. This design may miss by another amount.", "this_stack": {"electron_barrier_ev": 1.82, "hole_barrier_ev": 2.451, "r2scan_gap_at_one_k_point_ev": 2.471}, "mean_of_all_stacks": {"electron_barrier_ev": 1.162, "hole_barrier_ev": 3.11, "percent_with_a_gap": 100.0}, "partly_crystallised": false, "strongest_bragg_peak_of_the_cations": 0.172, "closest_pair_across_without_hydrogen": {"atoms": "S–O", "angstrom": 3.12}, "hydrogens_on_no_anion": 0, "oxygens_with_two_or_more_hydrogens": 1, "quench_ps": 13.8, "structure_from_learned_potential": {"lattice_angstrom": [[10.97, 0.0, 0.0], [-5.485, 9.5, 0.0], [0.0, 0.0, 26.402]], "sites_fractional": [["W", 0.161, 0.6736, 0.0567], ["S", 0.8267, 0.3399, 0.9981], ["S", 0.8283, 0.3396, 0.1168], ["W", 0.3277, 0.0073, 0.0571], ["S", 0.9934, 0.6729, 0.998], ["S", 0.9955, 0.6743, 0.1165], ["W", 0.1596, 0.1722, 0.0564], ["S", 0.8274, 0.8402, 0.9985], ["S", 0.8284, 0.8411, 0.1167], ["W", 0.3274, 0.5083, 0.0563], ["S", 0.9931, 0.1731, 0.9976], ["S", 0.9949, 0.1746, 0.116], ["W", 0.4944, 0.8402, 0.0572], ["S", 0.1607, 0.5071, 0.997], ["S", 0.1609, 0.5077, 0.1155], ["W", 0.4942, 0.3396, 0.0575], ["S", 0.1608, 0.0056, 0.9977], ["S", 0.1611, 0.0076, 0.1162], ["W", 0.6606, 0.6744, 0.0579], ["S", 0.3286, 0.3404, 0.9977], ["S", 0.3248, 0.3401, 0.1144], ["W", 0.8278, 0.0071, 0.0574], ["S", 0.4953, 0.6746, 0.9978], ["S", 0.4926, 0.6731, 0.1164], ["W", 0.661, 0.174, 0.0576], ["S", 0.3286, 0.8412, 0.9979], ["S", 0.3276, 0.8405, 0.1161], ["W", 0.8287, 0.5065, 0.058], ["S", 0.4947, 0.1745, 0.9986], ["S", 0.4938, 0.1734, 0.1168], ["W", 0.9944, 0.84, 0.0573], ["S", 0.6621, 0.5079, 0.0002], ["S", 0.6605, 0.5067, 0.1169], ["W", 0.9944, 0.3407, 0.0568], ["S", 0.6613, 0.0074, 0.9985], ["S", 0.6609, 0.007, 0.1166], ["Al", 0.5226, 0.1454, 0.3425], ["O", 0.8745, 0.7717, 0.7647], ["O", 0.6555, 0.9417, 0.8168], ["O", 0.9447, 0.984, 0.6866], ["Al", 0.8153, 0.1065, 0.7974], ["O", 0.1558, 0.9757, 0.7599], ["Ta", 0.8657, 0.2879, 0.7051], ["O", 0.6913, 0.267, 0.3654], ["O", 0.5295, 0.2526, 0.5426], ["Al", 0.9927, 0.9563, 0.7484], ["O", 0.5889, 0.6368, 0.4473], ["Ta", 0.2884, 0.9404, 0.7299], ["O", 0.0912, 0.1831, 0.2862], ["O", 0.6508, 0.3183, 0.2286], ["O", 0.3704, 0.9761, 0.5864], ["Ta", 0.6986, 0.4968, 0.6563], ["O", 0.6097, 0.4113, 0.8919], ["O", 0.0957, 0.94, 0.5679], ["O", 0.1478, 0.472, 0.3651], ["O", 0.1439, 0.7524, 0.4896], ["Al", 0.5478, 0.3646, 0.2624], ["Ta", 0.05, 0.1979, 0.6507], ["O", 0.6473, 0.667, 0.8228], ["O", 0.3767, 0.8239, 0.7025], ["O", 0.6241, 0.0357, 0.5444], ["O", 0.4914, 0.6863, 0.3544], ["O", 0.2693, 0.7536, 0.3211], ["O", 0.8751, 0.7067, 0.4458], ["O", 0.3981, 0.0181, 0.4811], ["Al", 0.0224, 0.2895, 0.2579], ["Al", 0.2354, 0.8898, 0.3362], ["Ta", 0.8753, 0.5936, 0.7686], ["O", 0.3378, 0.8937, 0.7939], ["O", 0.9558, 0.8157, 0.8819], ["O", 0.7325, 0.6791, 0.644], ["O", 0.6052, 0.7759, 0.5219], ["O", 0.7975, 0.7317, 0.3507], ["O", 0.1299, 0.2678, 0.4835], ["O", 0.8956, 0.2524, 0.639], ["O", 0.9734, 0.5962, 0.8264], ["O", 0.0292, 0.264, 0.7168], ["O", 0.705, 0.9087, 0.6209], ["O", 0.7052, 0.5405, 0.5264], ["Al", 0.3277, 0.6012, 0.8467], ["O", 0.4954, 0.4074, 0.6167], ["Ta", 0.2141, 0.4024, 0.5395], ["O", 0.1358, 0.0043, 0.4701], ["O", 0.9463, 0.3706, 0.2952], ["Ta", 0.735, 0.9554, 0.5523], ["O", 0.1944, 0.0034, 0.2983], ["Ta", 0.5528, 0.2718, 0.7559], ["O", 0.396, 0.6472, 0.782], ["O", 0.4031, 0.5036, 0.8717], ["O", 0.4134, 0.4639, 0.5246], ["Al", 0.3333, 0.4641, 0.2454], ["O", 0.3172, 0.7799, 0.4205], ["O", 0.1622, 0.3707, 0.6065], ["O", 0.8539, 0.1544, 0.235], ["O", 0.6575, 0.8017, 0.7243], ["Al", 0.4477, 0.6205, 0.4871], ["Al", 0.1552, 0.3619, 0.419], ["O", 0.833, 0.1295, 0.3444], ["O", 0.5649, 0.0486, 0.2981], ["O", 0.6981, 0.4588, 0.7905], ["O", 0.1679, 0.4094, 0.224], ["O", 0.9739, 0.0834, 0.5899], ["Al", 0.9184, 0.6955, 0.3837], ["Al", 0.3914, 0.3944, 0.6697], ["O", 0.5377, 0.4219, 0.7079], ["Ta", 0.4907, 0.9467, 0.8391], ["O", 0.1005, 0.8265, 0.3821], ["Ta", 0.1845, 0.8637, 0.6025], ["O", 0.4146, 0.3647, 0.2213], ["Ta", 0.3069, 0.6528, 0.3728], ["O", 0.9549, 0.4557, 0.7517], ["O", 0.4665, 0.6429, 0.2503], ["O", 0.6276, 0.5384, 0.2828], ["O", 0.1967, 0.2399, 0.3881], ["O", 0.0562, 0.438, 0.5196], ["O", 0.3081, 0.5298, 0.4381], ["O", 0.517, 0.06, 0.8966], ["O", 0.7102, 0.8663, 0.2799], ["O", 0.3847, 0.5524, 0.6791], ["O", 0.779, 0.3176, 0.4998], ["Al", 0.9955, 0.4388, 0.819], ["O", 0.3387, 0.4078, 0.3078], ["Al", 0.4903, 0.0753, 0.5376], ["O", 0.3088, 0.6147, 0.5303], ["Ta", 0.7351, 0.0504, 0.288], ["Al", 0.7137, 0.3876, 0.5408], ["Ta", 0.8894, 0.3583, 0.3622], ["O", 0.9135, 0.537, 0.371], ["O", 0.8799, 0.2609, 0.829], ["O", 0.1215, 0.6785, 0.5857], ["Al", 0.7374, 0.8244, 0.79], ["O", 0.7602, 0.4285, 0.6048], ["Ta", 0.0588, 0.0683, 0.5218], ["O", 0.7562, 0.1182, 0.736], ["Al", 0.4285, 0.3298, 0.558], ["Al", 0.9108, 0.2829, 0.489], ["O", 0.5648, 0.1474, 0.7997], ["Ta", 0.2362, 0.9047, 0.4463], ["Ta", 0.2471, 0.2196, 0.3243], ["O", 0.8678, 0.8846, 0.5202], ["O", 0.4168, 0.1214, 0.7122], ["O", 0.1612, 0.8608, 0.6733], ["O", 0.9655, 0.3134, 0.4242], ["Ta", 0.6379, 0.6926, 0.3142], ["O", 0.8675, 0.5859, 0.6962], ["Ta", 0.5377, 0.478, 0.8411], ["O", 0.3645, 0.023, 0.3756], ["O", 0.2315, 0.2359, 0.6697], ["O", 0.1546, 0.497, 0.8447], ["O", 0.4482, 0.2407, 0.3114], ["Al", 0.7736, 0.846, 0.6665], ["O", 0.2419, 0.2189, 0.5537], ["O", 0.8838, 0.1131, 0.5081], ["O", 0.6975, 0.3189, 0.7036], ["Ta", 0.7429, 0.6972, 0.4896], ["O", 0.8933, 0.9985, 0.7903], ["O", 0.4347, 0.3205, 0.7981], ["O", 0.4084, 0.7755, 0.8715], ["Al", 0.1514, 0.625, 0.527], ["Ta", 0.4517, 0.71, 0.7186], ["H", 0.402, 0.336, 0.1861], ["H", 0.4395, 0.7136, 0.2478], ["H", 0.1075, 0.9649, 0.2796], ["H", 0.7466, 0.348, 0.2373], ["H", 0.6365, 0.4463, 0.9263], ["H", 0.9079, 0.7818, 0.9138], ["H", 0.9765, 0.7439, 0.8706], ["H", 0.5545, 0.1601, 0.8922]]}, "structure_after_r2scan": {"lattice_angstrom": [[10.97, 0.0, 0.0], [-5.485, 9.5, 0.0], [0.0, 0.0, 26.402]], "sites_fractional": [["W", 0.1556, 0.727, 0.0574], ["S", 0.8222, 0.3939, 0.9982], ["S", 0.8232, 0.3936, 0.1173], ["W", 0.3215, 0.0598, 0.0573], ["S", 0.9881, 0.7268, 0.9982], ["S", 0.9894, 0.7272, 0.1172], ["W", 0.155, 0.2272, 0.0572], ["S", 0.8223, 0.8943, 0.9985], ["S", 0.8222, 0.8943, 0.1174], ["W", 0.3222, 0.5616, 0.057], ["S", 0.9885, 0.2272, 0.9978], ["S", 0.9896, 0.228, 0.117], ["W", 0.4891, 0.8944, 0.0575], ["S", 0.1555, 0.5609, 0.9975], ["S", 0.1558, 0.5609, 0.1168], ["W", 0.4883, 0.3935, 0.0574], ["S", 0.1548, 0.0599, 0.998], ["S", 0.1556, 0.0611, 0.117], ["W", 0.6552, 0.7278, 0.058], ["S", 0.3221, 0.394, 0.9977], ["S", 0.3212, 0.3949, 0.1159], ["W", 0.8227, 0.0614, 0.0579], ["S", 0.4897, 0.7282, 0.998], ["S", 0.4882, 0.7276, 0.1171], ["W", 0.6562, 0.2273, 0.0579], ["S", 0.3221, 0.8934, 0.9979], ["S", 0.322, 0.8937, 0.1169], ["W", 0.8227, 0.5602, 0.058], ["S", 0.4888, 0.2265, 0.9983], ["S", 0.488, 0.226, 0.1167], ["W", 0.9888, 0.8937, 0.0578], ["S", 0.6561, 0.5615, 0.9992], ["S", 0.655, 0.5601, 0.1173], ["W", 0.9895, 0.3942, 0.0574], ["S", 0.6567, 0.0612, 0.9985], ["S", 0.6557, 0.0607, 0.1175], ["Al", 0.5298, 0.1312, 0.3424], ["O", 0.8761, 0.7548, 0.7691], ["O", 0.659, 0.9245, 0.8199], ["O", 0.9441, 0.9659, 0.6867], ["Al", 0.8139, 0.089, 0.7977], ["O", 0.1539, 0.9519, 0.7597], ["Ta", 0.8725, 0.2759, 0.7062], ["O", 0.6985, 0.253, 0.3654], ["O", 0.5339, 0.2375, 0.5431], ["Al", 0.9922, 0.9375, 0.7484], ["O", 0.5942, 0.6178, 0.4474], ["Ta", 0.2891, 0.9193, 0.7294], ["O", 0.0985, 0.1712, 0.2849], ["O", 0.6559, 0.3016, 0.2281], ["O", 0.374, 0.9581, 0.584], ["Ta", 0.6988, 0.4777, 0.6587], ["O", 0.6226, 0.419, 0.893], ["O", 0.0999, 0.9275, 0.5674], ["O", 0.1517, 0.457, 0.3643], ["O", 0.1537, 0.7432, 0.4909], ["Al", 0.5549, 0.3492, 0.2625], ["Ta", 0.0501, 0.1802, 0.6501], ["O", 0.6232, 0.6329, 0.8111], ["O", 0.3795, 0.8057, 0.7031], ["O", 0.6339, 0.024, 0.5445], ["O", 0.4984, 0.673, 0.3541], ["O", 0.2736, 0.7378, 0.3206], ["O", 0.8822, 0.6936, 0.4464], ["O", 0.4077, 0.0058, 0.4797], ["Al", 0.0282, 0.2771, 0.2572], ["Al", 0.2413, 0.8752, 0.3357], ["Ta", 0.8744, 0.5742, 0.7712], ["O", 0.3386, 0.8755, 0.795], ["O", 0.8312, 0.806, 0.8696], ["O", 0.7307, 0.6602, 0.6483], ["O", 0.6131, 0.7623, 0.521], ["O", 0.8017, 0.7154, 0.3512], ["O", 0.14, 0.2543, 0.4824], ["O", 0.8966, 0.2357, 0.6399], ["O", 0.9604, 0.5721, 0.8313], ["O", 0.0353, 0.2523, 0.7165], ["O", 0.7063, 0.8894, 0.6208], ["O", 0.7116, 0.5268, 0.5274], ["Al", 0.3248, 0.5846, 0.8486], ["O", 0.4961, 0.3903, 0.6176], ["Ta", 0.2184, 0.3862, 0.539], ["O", 0.1415, 0.991, 0.4694], ["O", 0.9507, 0.3581, 0.2944], ["Ta", 0.7435, 0.9419, 0.5529], ["O", 0.2009, 0.989, 0.2977], ["Ta", 0.5538, 0.2494, 0.7565], ["O", 0.3844, 0.6322, 0.7839], ["O", 0.3981, 0.482, 0.8707], ["O", 0.4184, 0.4484, 0.5249], ["Al", 0.3394, 0.4478, 0.2433], ["O", 0.3188, 0.7627, 0.4198], ["O", 0.1625, 0.3529, 0.6059], ["O", 0.8596, 0.1409, 0.235], ["O", 0.6593, 0.7913, 0.7267], ["Al", 0.4535, 0.6041, 0.4867], ["Al", 0.1617, 0.3484, 0.4183], ["O", 0.8433, 0.1183, 0.3439], ["O", 0.573, 0.0344, 0.2986], ["O", 0.6955, 0.4365, 0.791], ["O", 0.1735, 0.3977, 0.2232], ["O", 0.9705, 0.0646, 0.5897], ["Al", 0.9243, 0.682, 0.3842], ["Al", 0.3916, 0.3765, 0.6705], ["O", 0.5351, 0.3984, 0.709], ["Ta", 0.4895, 0.9282, 0.8404], ["O", 0.1069, 0.8131, 0.3821], ["Ta", 0.1884, 0.8471, 0.6005], ["O", 0.4189, 0.3441, 0.2208], ["Ta", 0.3124, 0.6379, 0.3716], ["O", 0.9585, 0.4425, 0.7549], ["O", 0.4756, 0.6255, 0.2477], ["O", 0.6356, 0.5228, 0.2825], ["O", 0.2027, 0.227, 0.3867], ["O", 0.0633, 0.4242, 0.5182], ["O", 0.315, 0.5152, 0.4373], ["O", 0.5048, 0.0429, 0.8963], ["O", 0.7195, 0.852, 0.2801], ["O", 0.3882, 0.5344, 0.6818], ["O", 0.7848, 0.3046, 0.5009], ["Al", 0.9924, 0.4222, 0.8232], ["O", 0.3461, 0.3946, 0.3061], ["Al", 0.498, 0.0609, 0.5369], ["O", 0.3147, 0.5995, 0.5297], ["Ta", 0.743, 0.0361, 0.2881], ["Al", 0.7181, 0.3734, 0.5419], ["Ta", 0.897, 0.3452, 0.3617], ["O", 0.9206, 0.5237, 0.3717], ["O", 0.8802, 0.2426, 0.8301], ["O", 0.1241, 0.6604, 0.5853], ["Al", 0.7436, 0.809, 0.7971], ["O", 0.7616, 0.4131, 0.6061], ["Ta", 0.0645, 0.0538, 0.5208], ["O", 0.761, 0.1054, 0.7359], ["Al", 0.4322, 0.314, 0.5586], ["Al", 0.9151, 0.269, 0.4887], ["O", 0.5705, 0.1254, 0.7991], ["Ta", 0.2442, 0.8915, 0.4456], ["Ta", 0.2537, 0.2062, 0.323], ["O", 0.8734, 0.8713, 0.5199], ["O", 0.4178, 0.1007, 0.7124], ["O", 0.1683, 0.8475, 0.6712], ["O", 0.9716, 0.2993, 0.4242], ["Ta", 0.6436, 0.6766, 0.3136], ["O", 0.8689, 0.5679, 0.6986], ["Ta", 0.5309, 0.4553, 0.8393], ["O", 0.3707, 0.0078, 0.3753], ["O", 0.2312, 0.2178, 0.6693], ["O", 0.1505, 0.4845, 0.8505], ["O", 0.4552, 0.2263, 0.3114], ["Al", 0.7696, 0.8286, 0.669], ["O", 0.245, 0.2039, 0.5541], ["O", 0.8934, 0.1009, 0.5074], ["O", 0.7004, 0.303, 0.7043], ["Ta", 0.7481, 0.682, 0.4898], ["O", 0.897, 0.9868, 0.7891], ["O", 0.4319, 0.289, 0.7999], ["O", 0.4105, 0.7588, 0.874], ["Al", 0.1582, 0.611, 0.5266], ["Ta", 0.4541, 0.6926, 0.7214], ["H", 0.4151, 0.3125, 0.1864], ["H", 0.4585, 0.6999, 0.2378], ["H", 0.1161, 0.9516, 0.2777], ["H", 0.7518, 0.3293, 0.2359], ["H", 0.641, 0.464, 0.9259], ["H", 0.8533, 0.8634, 0.8993], ["H", 0.8861, 0.7593, 0.871], ["H", 0.5455, 0.1433, 0.8918]]}, "definitions": "The barrier for holes is the channel's valence edge less the insulator's, and that for electrons is the insulator's conduction edge less the channel's. By our own rule, the glass's valence edge passes over one filled level for every 20 anions, which in oxides usually puts it 0.2 to 0.7 eV under the highest, and with nitrogen can put it further. Its conduction edge passes over up to as many empty levels that are spread over fewer than ten atoms.", "run_times": ["r²SCAN and HSE06 on the channel in our DFT code, 2 runs (3 to 12 atoms): 22 to 28 s each on 16 vCPUs (AMD EPYC, Intel Xeon).", "melt, quench and vibrations of the glass with PET-MAD, 6 runs (108 atoms): 1,697 to 1,790 s each on 4 vCPUs (AMD EPYC).", "r²SCAN relaxation of the glass in our DFT code, 6 runs (108 atoms): 125 to 575 s each on 16 vCPUs (AMD EPYC).", "levels of the glass in our DFT code, once with HSE06 and twice with dielectric-dependent PBE0, 6 runs (108 atoms): 189 to 618 s each on 16 vCPUs (AMD EPYC, Intel Xeon).", "melt and quench of the film with PET-MAD, 16 runs (132 atoms): 754 to 1,590 s each on 4 vCPUs (Intel Xeon).", "relaxation of the sheet on the film with PET-MAD and D3, 16 runs (168 atoms): 321 to 772 s each on 4 vCPUs (AMD EPYC).", "r²SCAN+rVV10 relaxation of the stack in our DFT code, 16 runs (168 atoms): 78 to 304 s each on 16 vCPUs (AMD EPYC, Intel Xeon)."]}